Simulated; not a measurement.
{"formula": "Ca3Ag2Zn", "space_group": "P4/mmm", "property": "plasma frequency and Fermi velocity", "method": {"name": "r²SCAN", "program": "The DFT code and BoltzTraP2 26.3.1", "known_error": "In our tests on 28 metals, its plasma frequencies missed the measured ones by 13% in the median and were mostly too high, most of all in the magnets Fe and FeSn, at 1.7 and 2.6 times the measured."}, "notes": ["BoltzTraP2 interpolated the bands from 2223 irreducible k-points. The sums over the Fermi surface are at 300 K, without spin–orbit coupling. The plasma frequency is Drude's, unscreened. All electrons are taken to have one mean free path λ, which isn't calculated. Correlations that make electrons heavier are left out."], "values": {"plasma_frequency_eV": 5.96, "rms_fermi_velocity_1e5_m_per_s": 6.46, "resistivity_times_mean_free_path_1e-16_ohm_m2": 10.4, "lowest_plasma_frequency_eV": 5.85, "highest_plasma_frequency_eV": 6.19, "resistivity_times_mean_free_path_along_best_axis_1e-16_ohm_m2": 10.1, "resistivity_times_mean_free_path_along_worst_axis_1e-16_ohm_m2": 10.5}, "structure": {"cell": {"a": 3.669, "c": 11.05}, "sites": [["Ca", "1a", 0, 0, 0], ["Ca", "2g", 0, 0, 0.3366], ["Ag", "2h", 0.5, 0.5, 0.1681], ["Zn", "1d", 0.5, 0.5, 0.5]], "relaxed_in": "r²SCAN", "starting_structure": "a calculated one from the Alexandria database"}, "ground_state": {"method": "r²SCAN", "program": "dft", "energy_above_hull_meV_per_atom": 37, "magnetic_order": "none"}, "notes_on_the_results": {"notes": ["The plasma frequency is 5.85 eV in the ab plane and 6.19 along c, with a root mean square of 5.96. On their own k-mesh, these sums have 0.81 states per eV and atom at the Fermi level.", "The resistivity times λ is 10.5 × 10⁻¹⁶ Ω m² in the ab plane and 10.1 along c, with a harmonic mean of 10.4."]}, "run_times": {"this_property": ["r²SCAN single point with band energies, 2 runs (6 atoms, 288 k-points): 15 s (bands at 60 k-points) and 21 s (bands at 140 k-points) on 4 vCPUs (AMD EPYC).", "r²SCAN single point with band energies, 8 runs (6 atoms, 288 k-points): from 9 s (bands at 1,111 k-points) to 20 s (bands at 320 k-points) on 16 vCPUs, summing to 1.9 min.", "BoltzTraP2, band interpolation and Boltzmann transport, 5 runs (6 atoms, 6 bands): from 11 s (140 irreducible k-points) to 37 s (2,223 irreducible k-points) on 4 vCPUs (AMD EPYC), summing to 84 s.", "Together these used 38 vCPU-minutes."]}}